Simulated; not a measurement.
{"formula": "C14H15N3", "space_group": "P-1", "property": "electric field gradients and quadrupole couplings", "method": {"name": "r²SCAN+rVV10", "program": "dft", "known_error": "In our tests on 74 crystals, 83 quadrupole couplings of various elements lay typically 10% from the measured ones, and within 25% four times in five, though small ones can be far off."}, "notes": ["The gradients are for atoms at rest. Vzz is the tensor's principal value of largest size. A coupling is the size of eQVzz/h, for the isotope's tabulated quadrupole moment Q (Stone, IAEA, INDC(NDS)-0833, 2021). A site's number counts its element's sites in the structure's order.", "Our tests had no ²H, and no ¹⁴N in a molecule. Where water or a CH₃, NH₃ or NH₄ group turns, a measured coupling is an average, and can be far smaller."], "caution": "Some of these results are doubtful; see the notes after them.", "structure": {"cell": {"a": 8.031, "b": 9.063, "c": 9.695, "alpha": 63.62, "beta": 65.31, "gamma": 76.9}, "sites": [["C", "2i", 0.001, 0.0972, 0.1749], ["C", "2i", 0.0454, 0.4293, 0.7227], ["C", "2i", 0.0813, 0.6115, 0.6174], ["C", "2i", 0.1569, -0.0002, 0.2061], ["C", "2i", 0.1999, 0.0098, 0.3295], ["C", "2i", 0.2561, 0.9097, 0.1128], ["C", "2i", 0.2612, 0.3978, 0.906], ["C", "2i", 0.2723, 0.2382, 0.6035], ["C", "2i", 0.3149, 0.3111, 0.8018], ["C", "2i", 0.3596, 0.3769, 1.0019], ["C", "2i", 0.4209, 0.8066, 0.1125], ["C", "2i", 0.4127, 0.3318, 0.4351], ["C", "2i", 0.4828, 0.7257, 0.0039], ["C", "2i", 0.479, 0.2127, 0.7911], ["H", "2i", 0.0484, 0.3158, 0.3761], ["H", "2i", -0.0353, 0.3876, 0.6808], ["H", "2i", -0.0375, 0.41, 0.8516], ["H", "2i", 0.1563, 0.6594, 0.6589], ["H", "2i", 0.162, 0.632, 0.4881], ["H", "2i", 0.1417, 0.4819, 0.912], ["H", "2i", 0.1513, 0.221, 0.5893], ["H", "2i", 0.2008, 0.9167, 0.025], ["H", "2i", 0.3132, 0.4433, 0.0819], ["H", "2i", 0.3273, 0.1139, 0.6604], ["H", "2i", 0.3526, 0.4476, 0.3666], ["H", "2i", 0.406, 0.7428, 0.9284], ["H", "2i", 0.4722, 0.8503, 0.2913], ["H", "2i", 0.4719, 0.6384, 0.5518], ["H", "2i", 0.466, 0.2567, 0.362], ["N", "2i", 0.1239, 0.8229, 0.8549], ["N", "2i", 0.2321, 0.0191, 0.4311], ["N", "2i", 0.2097, 0.3202, 0.7178]], "relaxed_in": "r²SCAN+rVV10", "starting_structure": "a measured one from the Crystallography Open Database"}, "values": {"sites": {"C1": {"Vzz_1e21_V_per_m2": -3.36, "asymmetry": 0.06}, "C2": {"Vzz_1e21_V_per_m2": 2.79, "asymmetry": 0.32}, "C3": {"Vzz_1e21_V_per_m2": 0.65, "asymmetry": 0.46}, "C4": {"Vzz_1e21_V_per_m2": 1.7, "asymmetry": 0.15}, "C5": {"Vzz_1e21_V_per_m2": -3.27, "asymmetry": 0.06}, "C6": {"Vzz_1e21_V_per_m2": 4.35, "asymmetry": 0.14}, "C7": {"Vzz_1e21_V_per_m2": 2.44, "asymmetry": 0.34}, "C8": {"Vzz_1e21_V_per_m2": 3.0, "asymmetry": 0.3}, "C9": {"Vzz_1e21_V_per_m2": -2.53, "asymmetry": 0.82}, "C10": {"Vzz_1e21_V_per_m2": 3.12, "asymmetry": 0.11}, "C11": {"Vzz_1e21_V_per_m2": 2.4, "asymmetry": 0.59}, "C12": {"Vzz_1e21_V_per_m2": 0.62, "asymmetry": 0.47}, "C13": {"Vzz_1e21_V_per_m2": 2.76, "asymmetry": 0.2}, "C14": {"Vzz_1e21_V_per_m2": 1.81, "asymmetry": 0.31}, "H1": {"Vzz_1e21_V_per_m2": 2.77, "asymmetry": 0.02, "isotope": "2H", "quadrupole_coupling_size_MHz": 0.192, "highest_NQR_line_MHz": 0.145}, "H2": {"Vzz_1e21_V_per_m2": 2.72, "asymmetry": 0.07, "isotope": "2H", "quadrupole_coupling_size_MHz": 0.188, "highest_NQR_line_MHz": 0.145}, "H3": {"Vzz_1e21_V_per_m2": 2.64, "asymmetry": 0.05, "isotope": "2H", "quadrupole_coupling_size_MHz": 0.183, "highest_NQR_line_MHz": 0.139}, "H4": {"Vzz_1e21_V_per_m2": 2.77, "asymmetry": 0.02, "isotope": "2H", "quadrupole_coupling_size_MHz": 0.191, "highest_NQR_line_MHz": 0.145}, "H5": {"Vzz_1e21_V_per_m2": 2.81, "asymmetry": 0.03, "isotope": "2H", "quadrupole_coupling_size_MHz": 0.194, "highest_NQR_line_MHz": 0.147}, "H6": {"Vzz_1e21_V_per_m2": 2.93, "asymmetry": 0.08, "isotope": "2H", "quadrupole_coupling_size_MHz": 0.202, "highest_NQR_line_MHz": 0.156}, "H7": {"Vzz_1e21_V_per_m2": 2.75, "asymmetry": 0.06, "isotope": "2H", "quadrupole_coupling_size_MHz": 0.19, "highest_NQR_line_MHz": 0.146}, "H8": {"Vzz_1e21_V_per_m2": 2.69, "asymmetry": 0.07, "isotope": "2H", "quadrupole_coupling_size_MHz": 0.186, "highest_NQR_line_MHz": 0.143}, "H9": {"Vzz_1e21_V_per_m2": 2.88, "asymmetry": 0.06, "isotope": "2H", "quadrupole_coupling_size_MHz": 0.199, "highest_NQR_line_MHz": 0.152}, "H10": {"Vzz_1e21_V_per_m2": 2.68, "asymmetry": 0.05, "isotope": "2H", "quadrupole_coupling_size_MHz": 0.185, "highest_NQR_line_MHz": 0.141}, "H11": {"Vzz_1e21_V_per_m2": 2.82, "asymmetry": 0.03, "isotope": "2H", "quadrupole_coupling_size_MHz": 0.195, "highest_NQR_line_MHz": 0.147}, "H12": {"Vzz_1e21_V_per_m2": 2.79, "asymmetry": 0.08, "isotope": "2H", "quadrupole_coupling_size_MHz": 0.193, "highest_NQR_line_MHz": 0.149}, "H13": {"Vzz_1e21_V_per_m2": 2.91, "asymmetry": 0.12, "isotope": "2H", "quadrupole_coupling_size_MHz": 0.201, "highest_NQR_line_MHz": 0.157}, "H14": {"Vzz_1e21_V_per_m2": 2.82, "asymmetry": 0.03, "isotope": "2H", "quadrupole_coupling_size_MHz": 0.195, "highest_NQR_line_MHz": 0.148}, "H15": {"Vzz_1e21_V_per_m2": 2.81, "asymmetry": 0.02, "isotope": "2H", "quadrupole_coupling_size_MHz": 0.194, "highest_NQR_line_MHz": 0.147}, "N1": {"Vzz_1e21_V_per_m2": -7.72, "asymmetry": 0.32, "Vzz_axis": "towards a neighbouring C", "isotope": "14N", "quadrupole_coupling_size_MHz": 3.82, "highest_NQR_line_MHz": 3.17}, "N2": {"Vzz_1e21_V_per_m2": -8.11, "asymmetry": 0.2, "Vzz_axis": "towards a neighbouring C", "isotope": "14N", "quadrupole_coupling_size_MHz": 4.01, "highest_NQR_line_MHz": 3.21}, "N3": {"Vzz_1e21_V_per_m2": -10.6, "asymmetry": 0.04, "Vzz_axis": "at 88° to its shortest bond (to C)", "isotope": "14N", "quadrupole_coupling_size_MHz": 5.23, "highest_NQR_line_MHz": 3.97}}}, "ground_state": {"method": "r²SCAN+rVV10", "program": "dft", "energy_above_hull_meV_per_atom": 217, "magnetic_order": "none"}, "notes_on_the_results": {"notes": ["By Löwdin's projections, N1's p orbital along the axis of Vzz holds 1.49 electrons, and the two across it 1.11 each on average; N2's p orbital along the axis of Vzz holds 1.49 electrons, and the two across it 1.10 each on average; N3's p orbital along the axis of Vzz holds 1.64 electrons, and the two across it 1.16 each on average. These counts move charge from anions to cations, so they compare only between sites with like neighbours, and to about 0.03 electron. In our tests such counts followed large changes of a gradient, but not always those of about 10%.", "Where the asymmetry is near 1, Vzz's sign and axis say little.", "The remaining notes are on the crystal's structure and ground state.", "Its volume ends 10% smaller and its cell's a ends 8% shorter than in the measured structure from which it began. The calculation leaves out thermal and zero-point expansion.", "In our tests on crystals of molecules, so narrow a gap in r²SCAN+rVV10 was typically 25 to 40% narrower than HSE06's, which may itself be too narrow."]}, "run_times": {"this_property": ["r²SCAN+rVV10 single point with electric field gradients (64 atoms, 80 k-points): 39 s on 16 vCPUs (Intel Xeon).", "r²SCAN+rVV10 single point (64 atoms, 80 k-points): 60 s on 16 vCPUs (Intel Xeon).", "Together these used 26 vCPU-minutes."]}}